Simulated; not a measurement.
{"formula": "BaPu2F8", "space_group": "P-1", "property": "band gap", "method": {"name": "HSE06, without phonons or spin–orbit coupling", "program": "dft", "known_error": "We have no test on such magnets, and in our tests on four magnetic dioxides of actinides HSE06 missed the measured gap by 0.3 eV on average."}, "notes": ["Whether the gap is direct is judged in the zone of the magnetic cell, which is twice as large as the crystal's primitive cell and folds its bands.", "Spin–orbit coupling, which is left out, splits a partly filled f shell, and may change this gap markedly.", "The remaining notes are on the crystal's structure and ground state.", "A partly filled 5f shell has several states in r²SCAN, and a calculation can end in one that is up to 0.1 eV per atom above the lowest, with another gap and another ranking of the magnetic orders. An order of the 5f electrons can distort a crystal far more here than it really does: in our tests it strained a cubic one by 3.5%.", "r²SCAN puts the filled 5f levels of plutonium too high and the empty ones too low, so the real gap may be much wider than r²SCAN's, as it was by 1.5 to 2 eV in our tests of three dioxides.", "r²SCAN can choose the wrong magnetic order, or give one to a crystal that really has none."], "caution": "The crystal's structure or ground state is in some doubt; see the notes after the results.", "values": {"band_gap_eV": 3.56, "gap_type": "direct", "least_direct_gap_eV": 3.56, "band_gap_with_spin_orbit_eV": null}, "structure": {"cell": {"a": 4.395, "b": 6.456, "c": 6.629, "alpha": 112.73, "beta": 98.11, "gamma": 94.48}, "sites": [["Ba", "1a", 0, 0, 0], ["Pu", "2i", 0.476, 0.3245, 0.6769], ["F", "2i", 0.0068, 0.7467, 0.2414], ["F", "2i", 0.2121, 0.383, 0.3714], ["F", "2i", 0.425, 0.9452, 0.6677], ["F", "2i", 0.4308, 0.6828, 0.9575]], "relaxed_in": "r²SCAN", "starting_structure": "a calculated one from the Alexandria database"}, "ground_state": {"method": "r²SCAN", "program": "dft", "energy_above_hull_meV_per_atom": 29, "band_gap_eV": 0.78, "band_gap_with_spin_orbit_eV": 0.64, "magnetic_order": "antiferromagnetic", "kind_of_order_is_decided_in_this_method": false}, "notes_on_the_results": {"notes": ["HSE06 with spin–orbit coupling isn't set up here for magnets. The change that the coupling makes in r²SCAN would leave a gap of 3.42 eV, but what it does to this partly filled shell there needn't hold in HSE06.", "The remaining notes are on the crystal's structure and ground state.", "The crystal's relaxation began in space group C2/m with 11 atoms in the primitive cell, and didn't keep that symmetry.", "The ground state's moments on plutonium are the spins alone, without the orbital moments that spin–orbit coupling brings. The real moments on plutonium, and their order, may be quite different, or they may vanish."]}, "run_times": {"this_property": ["HSE06 single point with band energies, 2 runs (22 atoms, 24 k-points, bands at 4 k-points, spin-polarised): 22 to 33 min each on 16 vCPUs (Intel Xeon).", "PBEsol+U single point, 2 runs (22 atoms, 8 k-points, spin-polarised): 18 s to 3.8 min each on 4 vCPUs (Intel Xeon).", "PBEsol+U search for the lowest filling of the orbitals (22 atoms, 8 k-points, spin-polarised, light settings): 5.3 min on 4 vCPUs (Intel Xeon).", "Together these used 15 vCPU-hours."]}}